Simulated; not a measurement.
{"formula": "CaAuSb", "space_group": "P6_3/mmc", "property": "Seebeck coefficient against doping and temperature", "of": {"carriers": "electrons"}, "method": {"name": "Boltzmann equation at a constant relaxation time, on HSE06's bands with spin–orbit coupling, as our own script fitted them to its levels and r²SCAN's", "program": "The DFT code and BoltzTraP2 26.3.1", "known_error": "In our tests on five undoped semimetals at 300 K, it had the wrong sign in two, and missed the measured coefficients by 8 to 79 μV/K, while it gave another, Fe₂VAl, a false gap of about 1 eV. In later tests with the DFT code on ScAs and WSi₂, whose bands overlap by over 1 eV, it had the right signs, and missed their small coefficients by up to 7 μV/K. Our only test on a doped crystal whose bands overlap by over 0.1 eV in r²SCAN was Cu₃SbSe₄, which is really a semiconductor, and there it missed measured coefficients by up to 370 μV/K."}, "notes": ["BoltzTraP2 interpolated the bands from 293 k-points that symmetry leaves distinct, and misses further points near the edges by about 15 meV.", "Each mass is that of one parabolic band with as many electrons and the same conductivity or Seebeck coefficient. Those are of the electrons alone, and count the undoped crystal's own among them.", "The values without an axis are for grains of all orientations side by side.", "While one sign of carrier conducts, the coefficient depends on how the relaxation time changes with energy, and not on its length. The second set of values has scattering in proportion to the density of states, which in doped crystals missed measurements by more, nearly always falling short, and sometimes had the wrong sign. Among undoped semimetals it had the measured sign in CoSi, NbP, NbAs, TaAs and ScAs, but on r²SCAN's bands not in Fe₂VAl.", "Doping only moves the Fermi level in the static crystal's bands, which is crude at 10²¹ per cm³. Phonon drag and polarons are left out, and whether the crystal can be so doped or so heated isn't calculated.", "The remaining notes are on the crystal's structure and ground state.", "A real form can lie above another if it is made at high pressure or temperature. DFT can also misrank two forms, as r²SCAN puts rutile above anatase, and hcp Co above bcc."], "caution": "Some of these results are doubtful; see the notes after them.", "structure": {"cell": {"a": 4.651, "c": 8.211}, "sites": [["Ca", "2a", 0, 0, 0], ["Au", "2c", "1/3", "2/3", 0.25], ["Sb", "2d", "1/3", "2/3", 0.75]], "relaxed_in": "r²SCAN", "starting_structure": "a measured one from the Crystallography Open Database"}, "values": {"seebeck_coefficient_microvolt_per_K": null}, "ground_state": {"method": "r²SCAN", "program": "dft", "energy_above_hull_meV_per_atom": 6, "magnetic_order": "none"}, "notes_on_the_results": {"notes": ["The fit to HSE06's levels misses by more than our check allows. The interpolation misses further points near the edges by about 15 meV, which is more than our check allows. So the figures are only a guide, and aren't counted as this crystal's values.", "The bands are r²SCAN's, corrected by a fit to HSE06's own levels at 76 k-points. Near the edges the fit misses a point that is left out of it by about 56 meV, on average.", "The bands have an overlap of 0.10 eV, against an overlap of 0.24 eV in r²SCAN with spin–orbit coupling. A narrow gap or an overlap can change much with the method, and these results with it. HSE06 was made self-consistent on a thin k-mesh, which can widen a narrow gap by about 0.05 eV.", "Within 0.3 eV of their bottom, the conduction bands have minima at a point near k = (0, 0, 0.42) (2 valleys) and at M (3 valleys, 0.27 eV higher). Here k is in the reciprocal axes of the conventional cell. Near the valence band's top the fit misses one of HSE06's own levels by 204 meV. Near the conduction band's bottom the fit misses one of HSE06's own levels by 92 meV, so a valley there may be only the fit's, and the electrons' masses and coefficients may be well off. Valleys with a barrier of under 15 meV between them count as one.", "If the real crystal has a gap, even HSE06 may leave it too narrow or closed, since the structure was relaxed without one, which can move the bonds that set it.", "The undoped crystal's own electrons and holes change the coefficient by 10 μV/K or more up to 10¹⁹ per cm³ at 300 K, up to 10²⁰ at 600 K and up to 10²⁰ at 900 K, and the second set's often at heavier doping and lower temperature too. Those values, of which some even have their sign reversed, hang on the overlap, and on giving electrons and holes the same relaxation time.", "The undoped values hang on the overlap, and the coefficient above all on the assumption that electrons and holes have the same relaxation time. At 300, 600 and 900 K the two sets disagree even in its sign, so the bands alone don't settle it.", "The highest power factor is sought among the dopings of 10¹⁷ to 10²¹ per cm³ that give the coefficient the carriers' own sign, and leave the Fermi level within 0.5 eV of the overlap. At 900 K it is still rising at one of those limits. At 300 and 600 K its coefficient is under 100 μV/K in size, so the carriers' own conduction of heat would leave a poor thermoelectric.", "The remaining notes are on the crystal's structure and ground state.", "Its volume ends 7% larger than in the measured structure from which it began, which is beyond the usual error.", "The crystal lies 6 meV per atom above another structure of this formula, one from OQMD in space group P6_3mc."]}, "run_times": {"this_property": ["r²SCAN+SOC single point with band energies, 8 runs (6 atoms, 405 k-points): from 9 s (bands at 1 k-point) to 27 s (bands at 113 k-points) on 16 vCPUs (AMD EPYC), summing to 2.1 min.", "Gaussian-process model of a hybrid's correction to the bands, 5 runs: 1 to 2 s each on 4 vCPUs (Intel Xeon), summing to 8 s.", "HSE06+SOC single point with band energies, 4 runs (6 atoms, 32 k-points, light settings): from 2.9 min (bands at 16 k-points) to 6.5 min (bands at 20 k-points) on 16 vCPUs (AMD EPYC), summing to 21 min.", "BoltzTraP2, band interpolation and Boltzmann transport (6 atoms, 6 bands, 293 irreducible k-points): 21 s on 4 vCPUs (Intel Xeon).", "BoltzTraP2, band interpolation and search for valleys (6 atoms, 6 bands, 293 irreducible k-points): 17 s on 4 vCPUs (Intel Xeon).", "Together these used 6.2 vCPU-hours."]}}